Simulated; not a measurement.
{"formula": "Ba3AgBi2O9", "space_group": "P-3m1", "property": "orbital make-up of the electronic states", "method": {"name": "r²SCAN, with Löwdin's projections of the states", "program": "our DFT code", "known_error": "In our tests on 61 crystals, our DFT code and VASP agreed within 0.05 eV on a centre and 1 point on a share nine times in ten, but another choice of orbitals often changes a share by 10 to 60% of itself, and typically moves a centre by 0.1 eV, or by 0.3 for an early metal's d and 0.7 for a metal's p."}, "notes": ["Our DFT code projects the states on free atoms' orbitals, made orthogonal by Löwdin's method, and our own script averages over energy, so counts and shares are approximate.", "A shell's centre is the mean energy of the middle 80% of its filled states, over all its element's atoms, and its marks are the means around their 10% and 90% points. Its count includes its share of the bonds, so a formally empty shell has one too.", "What a shell has below the lowest energy that is counted, as in the 2s bands of N, O and F, is left out, so its count can be short.", "Energies are from the Fermi level, and states are counted down to −12 eV, or −17 for Ba 5p and Bi 6s. A shell may have gaps between its marks, so its centre is a mean and needn't be a level. Weight in a distant band can pull a mark far out, and the centre too.", "Densities of states are of both spins, and are converged to about 5%, except beside narrow peaks and in dips. Those at the Fermi level are averaged over about 0.1 eV, so beside a steep edge they take in its tail.", "The rest of the states lies in shells that aren't named, such as most elements' outer s, or in no orbital, as between the atoms. Most metals' empty p shells aren't projected on, so their neighbours' counts and shares take in part of that weight.", "The empty d shell of Ba is projected on for the shares, and not for the counts.", "The d shell of Ba is wide enough to take in part of the neighbours' states, so its weight at the Fermi level can be too high.", "These states are calculated without spin–orbit coupling, which would split Ba 5p and Bi 6p."], "caution": "The crystal's structure or ground state is in some doubt; see the notes after the results.", "structure": {"cell": {"a": 6.019, "c": 7.412}, "sites": [["Ag", "1a", 0, 0, 0], ["Ba", "1b", 0, 0, 0.5], ["Ba", "2d", "1/3", "2/3", 0.1546], ["Bi", "2d", "1/3", "2/3", 0.6713], ["O", "3f", 0.5, 0, 0.5], ["O", "6i", 0.1674, 0.8326, 0.8314]], "relaxed_in": "r²SCAN", "starting_structure": "a calculated one from the Alexandria database"}, "values": {"filled_shells": {"Ag 4d": {"electrons_per_atom": 9.2, "centre_eV": -4.08, "lower_mark_eV": -5.7, "upper_mark_eV": -1.3}, "Ba 5p": {"electrons_per_atom": 5.9, "centre_eV": -11.64, "lower_mark_eV": -11.8, "upper_mark_eV": -11.3}, "Bi 6s": {"electrons_per_atom": 1.1, "centre_eV": -9.17, "lower_mark_eV": -10.8, "upper_mark_eV": -2.5}, "Bi 6p": {"electrons_per_atom": 1.1, "centre_eV": -4.87, "lower_mark_eV": -7.1, "upper_mark_eV": -2.3}, "O 2p": {"electrons_per_atom": 5.1, "centre_eV": -2.64, "lower_mark_eV": -5.8, "upper_mark_eV": -1.3}}, "states_at_the_fermi_level_per_eV_per_atom": 0.26, "mean_states_per_eV_per_atom_in_ranges_from_the_fermi_level": {"−1.5 to 0 eV": 0.44, "−0.3 to 0 eV": 0.16, "0 to 0.3 eV": 0.26, "0 to 1.5 eV": 0.11}, "shares_at_the_fermi_level_percent": {"O 2p": 57, "Ag 4d": 30, "Bi 6s": 4, "Bi 6p": 3, "the rest": 6}, "states_at_the_fermi_level_per_eV_per_atom_of_its_element": {"Ag 4d": 1.17, "Ba 5d": 0.002, "Bi 6s": 0.077, "Bi 6p": 0.067, "O 2p": 0.25}}, "ground_state": {"method": "r²SCAN", "program": "our DFT code", "energy_above_hull_meV_per_atom": 25, "magnetic_order": "none"}, "notes_on_the_results": {"notes": ["Within 1.5 eV of the Fermi level the density of states, per eV and atom and averaged over about 0.1 eV, is highest (1.55) at −1.35 eV. It stays above half of that from −2.58 to −1.18 eV, which reaches beyond those 1.5 eV. Within 1.5 eV of the Fermi level it is lowest (0.052) at +0.70 eV.", "The remaining notes are on the crystal's structure and ground state.", "By the formula's charges, there are holes on its Ag or its anions, which r²SCAN may spread too far. So the real crystal may have moments or a gap, as most other salts with such holes do in our calculations."]}, "run_times": {"this_property": ["Our DFT code, r²SCAN single point with density of states, 2 runs (15 atoms, 245 k-points, 1,521-point k-mesh for the density of states): 25 to 28 s each on 16 vCPUs (AMD EPYC).", "Of these, the runs added for the analysis of the shells (methods run: r²SCAN) used 6.7 vCPU-minutes.", "Of these, the runs added for the analysis of the Fermi level (methods run: r²SCAN) used 7.5 vCPU-minutes.", "A calculation may also rest on runs that weren't added for it."]}}